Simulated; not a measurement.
{"formula": "TaZn12", "space_group": "I4/mmm", "property": "relaxed structure and formation energy", "method": {"name": "r²SCAN", "program": "dft", "known_error": "On alloys and other crystals with few anions or none in our tests, it missed measured formation enthalpies by 0.05 eV per atom and volumes by 1.5% on average. Its competing phases and elements may have used any of our builds. Put on one zero, their energies agreed within 0.13 meV per atom in nine of ten, but about one magnetic run in fifty ended in another state."}, "notes": ["A learned potential took the relaxation's first steps, and DFT finished it. No distortion of lower symmetry was looked for, except any that an order of spins or orbitals brings, so the crystal may be unstable against one.", "The values with spin–orbit coupling rest on a further run, with no atom moved. All the others leave it out.", "The hull is built from a list of measured and predicted phases of these elements, in the same method. Most of those were relaxed by a learned potential and then loosely by DFT, which in a few left the potential's cell as it was.", "In our tests the cohesive energies of 22 transition metals missed by 0.4 eV per atom on average, and a compound carries its elements' errors in proportion.", "The states at the Fermi level are averaged over about 0.1 eV.", "A label such as Zn1 counts that element's sites, in the structure's order.", "The formation energy is relative to bcc Ta and hcp Zn.", "Our list of phases has no other structure of this formula, so none was compared."], "structure": {"cell": {"a": 8.484, "c": 5.109}, "sites": [["Ta", "2a", 0, 0, 0], ["Zn", "8f", 0.25, 0.25, 0.25], ["Zn", "8i", 0.3486, 0, 0], ["Zn", "8j", 0.2908, 0.5, 0]], "relaxed_in": "r²SCAN", "before_relaxation": {"source": "a guess, made by putting other elements into another crystal's structure, and relaxing or resizing it with learned potentials", "space_group": "I4/mmm", "cell": {"a": 8.442, "c": 5.134}, "sites": [["Ta", "2a", 0, 0, 0], ["Zn", "8f", 0.25, 0.25, 0.25], ["Zn", "8i", 0.3475, 0, 0], ["Zn", "8j", 0.29, 0.5, 0]]}}, "values": {"formation_energy_eV_per_atom": 0.025, "energy_above_hull_meV_per_atom": 63, "cohesive_energy_eV_per_atom": 1.95, "band_gap_eV": 0.0, "states_at_fermi_level_per_eV_per_atom": 0.21, "unenhanced_sommerfeld_coefficient_mJ_per_K2_per_mol_of_atoms": 0.51, "density_g_per_cm3": 8.72, "volume_Å3_per_atom": 14.14, "magnetic_order": "none", "formation_energy_with_spin_orbit_eV_per_atom": 0.026, "band_gap_with_spin_orbit_eV": 0.0, "states_at_fermi_level_with_spin_orbit_per_eV_per_atom": 0.2, "dimensions_of_bonding": 3, "is_polar": false, "nearest_neighbours_Å": {"Zn–Zn": 2.5, "Ta–Zn": 2.96}, "neighbours": {"Ta": "20 Zn (4 at 2.96, 8 at 3.11 and 8 at 3.26 Å)", "Zn1": "10 Zn (4 at 2.50, 2 at 2.55 and 4 at 2.61 Å) and 2 Ta at 3.26 Å [icosahedron]", "Zn2": "13 Zn at 2.57 to 3.13 Å and 1 Ta at 2.96 Å", "Zn3": "10 Zn at 2.50 to 2.81 Å and 2 Ta at 3.11 Å"}, "lowest_mixture_of_other_formulas": [{"formula": "TaZn16", "space_group": "Cmcm", "share_of_atoms": 0.934, "formation_energy_eV_per_atom": -0.029, "structure_is_by_analogy": true}, {"formula": "TaZn2", "space_group": "P6_3/mmc", "share_of_atoms": 0.066, "formation_energy_eV_per_atom": -0.16, "structure_is_from": "the Materials Project"}], "energy_above_that_mixture_meV_per_atom": 63}, "notes_on_the_results": {"notes": ["The relaxed crystal is itself among the listed phases, one built by analogy with a form of TaBe₁₂.", "No lower state came from starting with parallel or opposed spins. The first, coarse run had moments, which died in the relaxation."]}, "run_times": {"relaxation_and_ground_state": ["The learned potential PET-MAD, first guess at the structure, which DFT may not use (13 atoms): 15 s on 4 vCPUs (AMD EPYC).", "r²SCAN single point, 7 runs (13 atoms): from 7 s (180 k-points, light settings) to 26 s (180 k-points, spin-polarised, light settings) on 4 vCPUs (Intel Xeon), summing to 2.0 min.", "r²SCAN single point, 3 runs (26 atoms, spin-polarised, light settings): from 11 s (90 k-points) to 24 s (128 k-points) on 16 vCPUs, summing to 47 s.", "r²SCAN relaxation, 2 runs (13 atoms, 256 k-points, spin-polarised, 5 steps): 12 to 20 s each on 16 vCPUs (Intel Xeon).", "r²SCAN single point with band energies (13 atoms, 256 k-points, bands at 139 k-points): 13 s on 16 vCPUs (Intel Xeon).", "r²SCAN single point with density of states (13 atoms, 6×6×6 k-mesh, 12×12×12 k-mesh for the density of states): 11 s on 16 vCPUs (Intel Xeon).", "r²SCAN+SOC single point with density of states (13 atoms, 6×6×6 k-mesh, 12×12×12 k-mesh for the density of states): 62 s on 16 vCPUs (Intel Xeon).", "Together these used 53 vCPU-minutes."]}}